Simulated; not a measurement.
{"formula": "Tl2AcScTe4", "space_group": "P2/m", "property": "band gap", "method": {"name": "HSE06, without phonons or spin–orbit coupling, but for the values that name the coupling", "program": "dft", "known_error": "In our tests on 27 semiconductors to which it gave under 1 eV, HSE06 missed the measured gap by 0.2 eV on average."}, "notes": ["The change that spin–orbit coupling makes to the gap is from HSE06 made self-consistent with it.", "In our tests on 16 gaps under 4 eV, HSE06 with the coupling was 0.2 eV narrower than measured on average, and it can be 1 eV narrower in an ionic crystal.", "Coordinates of k are in the reciprocal axes of the conventional cell."], "structure": {"cell": {"a": 7.86, "b": 4.499, "c": 8.428, "beta": 107.6}, "sites": [["Tl", "1a", 0, 0, 0], ["Tl", "1e", 0.5, 0.5, 0], ["Sc", "1f", 0, 0.5, 0.5], ["Ac", "1g", 0.5, 0, 0.5], ["Te", "2m", 0.211, 0, 0.7104], ["Te", "2n", 0.2304, 0.5, 0.2756]], "relaxed_in": "r²SCAN+rVV10", "starting_structure": "a calculated one from the Alexandria database"}, "values": {"band_gap_eV": 0.8, "gap_type": "indirect", "valence_top_at": "zone-boundary point k = (0, 0, 0.5)", "conduction_bottom_at": "zone-boundary point k = (0.5, 0.5, 0)", "least_direct_gap_eV": 1.05, "least_direct_gap_at": "zone-boundary point k = (0, 0, 0.5)", "band_gap_with_spin_orbit_eV": 0.66, "least_direct_gap_with_spin_orbit_eV": 0.92}, "ground_state": {"method": "r²SCAN+rVV10", "program": "dft", "energy_above_hull_meV_per_atom": 57, "band_gap_eV": 0.53, "band_gap_with_spin_orbit_eV": 0.41, "magnetic_order": "none"}, "notes_on_the_results": {"notes": ["The coupling changes the ground state's gap by at most a third, and on average narrows its direct gaps by under a third of the least one, so the bands are taken not to be inverted by it."]}, "run_times": {"this_property": ["HSE06 single point with band energies, 2 runs (8 atoms): 26 s (54 k-points, bands at 9 k-points) and 37 s (45 k-points, bands at 10 k-points) on 32 vCPUs (Intel Xeon).", "HSE06 single point with band energies (8 atoms, 18 k-points, bands at 9 k-points): 35 s on 16 vCPUs (Intel Xeon).", "HSE06+SOC single point with band energies (8 atoms, 45 k-points, bands at 2 k-points): 84 min on 32 vCPUs (Intel Xeon).", "Together these used 46 vCPU-hours."]}}